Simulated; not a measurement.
{"step": "Mo(NH3)(CO)4* → Mo(CO)4* + NH3*", "face": "β-Mo₂N(001)", "about": "Part of a network of reactions for the thermal atomic layer deposition of Mo2N on itself. The slab was cut from the crystal at rev-vdW-DF2's lattice (a = 4.244, c = 7.987 Å), and is 10.3 Å thick, with its lowest 67% of atoms held and Mo and N outermost. In rev-vdW-DF2 it had the lowest surface energy of 12 endings with the film's own formula, of 8 low-index faces that aren't polar, each in its smallest cell. In rev-vdW-DF2's tests of this slab with Cl, CO and an adatom, a finer k-mesh than the energies' moved an energy of adsorption by up to 0.03 eV (1.3%), a wider cell (where the site was the same) by 0.01 eV (0.4%), and more held layers by 0.01 eV (0.6%), where the percentages are of those energies' mean size. In rev-vdW-DF2 3.5% of the bulk crystal's phonon modes are imaginary, down to 125i cm⁻¹, so it may distort, though this slab didn't. By that functional's static energies this ending would take up more N wherever the film is stable, so a lone fragment here binds to a face that would probably be partly covered. Vibrations are taken on a rigid slab, so by the reduced mass the stretch of a bond to one of its N, other than H's, can be a quarter or more too low. The film is taken to be this form of the crystal, though it may grow in another, or be amorphous.", "method": "Plane-wave PAW DFT in our DFT code. rev-vdW-DF2 made the structures and vibrations, from starts that learned potentials proposed, and r²SCAN+rVV10, optB88-vdW and RPBE are single points on those structures. optB88-vdW is close kin to rev-vdW-DF2, so their agreement shows little, and RPBE has no dispersion, so it binds large fragments too weakly. A star marks what is adsorbed. Each fragment is alone in its cell on a clean face, where a film that grows is crowded and rough. Energies are electronic, with no zero-point energy unless they say so. The slab is Mo108N54, with its lowest 108 atoms held, in a cell of 1.62 nm² by 27.5 Å, with a dipole correction. Its k-mesh is 2×2 shifted for structures and 2×2 shifted for energies, which are extrapolated from a Gaussian smearing of 0.2 eV. Each energy had a search for lower electronic states. rev-vdW-DF2's also tested for a magnet, and the other methods have spin only where it found one. Wavenumbers are with the slab held still, so by the reduced mass the stretch of a bond to one of its atoms is too low, by up to about half where that atom is much the lighter. Reactants and products are each at their lowest found, and apart, from runs that aren't among those timed here. Atoms count as bonded within 1.22 times the sum of their covalent radii plus 0.1 Å, and hollows of different stacking aren't told apart.", "search": "The learned potential PET-MAD began 18 scans and 40 guesses with the bonds half made, and refined the lowest, which it also tried at 24 other places. Another learned potential climbed from 32 copies of the lowest tops. DFT tried 4 of the lowest paths, and a lower one may exist. Moves between sites and conformers are taken to be faster than the step. One calculator jumped between all these structures, which is the likely cause of any warning on its trajectory's energy.", "known_errors": ["Against 15 barriers of small molecules on Ru, Rh, Ir and NiAl, derived from measurements (three are those of functionals that match molecular beams, one of them RPBE), the mean absolute error was 0.41 eV (46% of the mean size) in rev-vdW-DF2, 0.50 (55%) in r²SCAN+rVV10, 0.35 (39%) in optB88-vdW and 0.16 (18%) in RPBE. On average rev-vdW-DF2 put the 7 from the gas 0.56 eV (77%) too low, the 5 splittings on the surface 0.29 eV (31%) too low and the 3 recombinations 0.28 eV (22%) too high. In rev-vdW-DF2, 29 differences between them of over 0.2 eV (0.87 on average) were 58% off, and 86% had the right sign. So rev-vdW-DF2 missed our pass mark (0.2 eV and 25%, with differences under 50% off and 85% right in sign). RPBE met it. Trends between faces are barely tested. No measured case had a halogen, a precursor or a large ligand, or was on Mo or a silicide.", "In all 26 whole reactions that were checked against tabulated enthalpies (of metal halides, carbonyls and RuO₄), all four methods put the way from the gaseous precursor to the film too far uphill, by a mean 1.6 to 1.9 eV a molecule (47% to 57% of the mean size). Their spread doesn't show this error, and how it's shared among the steps is unknown.", "A random 162 steps were searched again on PET-MAD alone, about three times as hard and from another seed. In rev-vdW-DF2 its top was over 0.1 eV lower (about 14% of a typical barrier) in 24, and that much higher in 11. Only 10 of the lower ones were converged saddles that lead to the products, and those were at most 0.5 eV lower.", "As a test of the program alone, VASP made r²SCAN+rVV10 single points on the same structures for 1099 steps of smaller fragments without spin. Its barriers differed from our DFT code's by a mean 0.004 eV (0.6% of their mean size), and by at most 0.03."], "outcome": "On the lowest proposed path DFT couldn't converge this step's saddle, so the barrier is only an estimate, which may be too high or too low. The top is no stationary point: DFT relaxed it with its reacting coordinates held where PET-MAD's path was highest, and with springs on any other bond within the adsorbate that was about to part. ", "reaction_energy_eV": {"rev-vdW-DF2": 0.09, "r²SCAN+rVV10": 0.11, "optB88-vdW": 0.13, "RPBE": 0.36, "range": "0.27 eV, 157% of their mean size (0.04 eV without RPBE)", "signs": "agree"}, "in_rev-vdW-DF2": {"apart": {"Mo(NH3)(CO)4*": "Mo to 4 Mo and 1 N; C to 3 Mo (×2); O to 2 Mo (×2)", "Mo(CO)4*": "Mo to 3 Mo and 1 N; C to 1 Mo; O to 1 Mo (×2); C to 4 Mo; C to 2 Mo; O to 2 Mo", "NH3*": "N to 1 Mo"}, "at_the_top": {"bonds_to_the_slab_Å": {"Mo1–N(s)": [2.17], "Mo1–Mo(s)": [2.77, 2.91, 3.37], "C2–Mo(s)": [2.63], "C6–Mo(s)": [2.15, 2.18, 2.24, 2.4], "O7–Mo(s)": [2.25], "C8–Mo(s)": [2.33], "O9–Mo(s)": [2.27], "N10–Mo(s)": [2.58]}, "own_bonds_Å": {"Mo1–C2": 1.99, "C2–O3": 1.18, "Mo1–C4": 2.01, "C4–O5": 1.16, "Mo1–O7": 2.26, "C6–O7": 1.39, "Mo1–C8": 1.95, "C8–O9": 1.23}, "bader_charge_e": -1.5, "bader_charges_e": {"Mo1": 1.37, "C2": 0.63, "O3": -1.13, "C4": 0.81, "O5": -1.1, "C6": -0.31, "O7": -1.06, "C8": 0.42, "O9": -1.16, "N10": -1.11}, "work_function_eV": {"clean": 4.16, "with_it": 4.34}, "d_band_centre_of_the_bonded_atoms_when_clean_eV": -0.3, "largest_move_of_a_slab_atom_Å": 0.22, "wavenumbers_cm-1": "181i 40 52 55 93 99 109 124 137 153 166 223 238 250 323 357 379 405 415 430 436 448 475 499 520 521 527 535 568 903 1191 1518 1560 1573 1835 1961 3244 3341 3402", "structure_Å": "Mo1 0.00 0.00 1.91; C2 0.61 1.85 2.30; O3 0.95 2.86 2.79; C4 -0.46 -0.01 3.86; O5 -0.80 0.03 4.97; C6 -1.32 -2.40 0.73; O7 -0.37 -2.22 1.72; C8 -1.76 0.82 1.68; O9 -2.71 1.57 1.84; N10 2.53 -0.74 2.31; H11 2.25 -1.67 2.63; H12 2.40 -0.08 3.10; H13 3.55 -0.79 2.18; Mo(s) 0.56 -2.48 -0.31; Mo(s) 0.62 1.76 -0.33; N(s) 0.64 -0.34 -0.14; Mo(s) -1.67 -0.49 -0.24; Mo(s) -3.51 -2.51 -0.25; Mo(s) -1.52 -4.42 -0.23; Mo(s) -3.53 1.76 -0.27; Mo(s) 2.78 -0.37 -0.23"}}, "notes": ["Whatever has over nine atoms other than H is in a wider cell than the rest. Each energy is taken against its own cell's clean slab."], "doubts": ["Some of these results are doubtful; see the notes after them."], "notes_on_the_results": {"doubts": ["Mo(CO)4* has a ligand that touches its Mo only by another atom than the usual C, which is 3.34 Å away.", "NH3* had the program's warning on its electronic state: density in vacuum."]}, "run_times": ["a search for a fragment's poses with the learned potential PET-MAD (175 atoms): 3,369 s on 16 vCPUs (Intel Xeon).", "a search for a step's saddles with the learned potential PET-MAD (175 atoms): 4,710 s on 16 vCPUs (Intel Xeon).", "rev-vdW-DF2 search for a saddle and its ends in our DFT code, with the learned potential PET-MAD choosing the steps, 2 runs (175 atoms): 1,327 to 12,531 s each on 16 vCPUs (AMD EPYC, Intel Xeon).", "rev-vdW-DF2 relaxation of a slab in our DFT code (162 atoms): 446 s on 16 vCPUs (Intel Xeon).", "rev-vdW-DF2 single point on a slab in our DFT code, with a search for lower electronic states, 3 runs (162 to 175 atoms): 73 to 807 s each on 16 vCPUs (AMD EPYC, Intel Xeon).", "r²SCAN+rVV10 single point on a slab in our DFT code, with a search for lower electronic states, 2 runs (162 to 175 atoms): 229 to 1,505 s each on 16 vCPUs (AMD EPYC, Intel Xeon).", "optB88-vdW single point on a slab in our DFT code, with a search for lower electronic states, 2 runs (162 to 175 atoms): 88 to 150 s each on 16 vCPUs (AMD EPYC, Intel Xeon).", "RPBE single point on a slab in our DFT code, with a search for lower electronic states, 2 runs (162 to 175 atoms): 68 to 117 s each on 16 vCPUs (AMD EPYC, Intel Xeon).", "searches for saddles and their ends with a learned potential, and not DFT (175 atoms): 47 s on one shared H100.", "rev-vdW-DF2 force constants of an adsorbate by finite differences in our DFT code, 3 runs (175 atoms): 1,293 to 2,223 s each on 16 vCPUs (AMD EPYC)."]}